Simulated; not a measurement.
{"formula": "Rb3Tl3CrBr8", "space_group": "C2/m", "property": "refractive index and optical absorption", "method": {"name": "r²SCAN+U+rVV10 by independent particles, moved to HSE06's gap, without excitons, local fields, phonons or spin–orbit coupling", "program": "dft", "known_error": "We have no test on magnets, and in our tests on 54 other crystals with direct gaps over 1.2 eV, it missed the refractive index measured below the gap by 3% on average."}, "notes": ["The onsets share the error of HSE06's gap. In our tests on 44 magnetic insulators of 3d metals, HSE06 missed the measured gap, mostly an edge of absorption, by 0.7 eV on average, and was usually too wide.", "Coordinates of k are in the reciprocal axes of the conventional cell.", "The remaining notes are on the crystal's structure and ground state.", "In our tests on five chlorides and bromides, the gap in r²SCAN with a U was up to 1.5 eV too narrow.", "r²SCAN+U+rVV10 can choose the wrong magnetic order, or give one to a crystal that really has none.", "With a U, an order of the d orbitals can distort a crystal far more than it really does."], "caution": "Some of these results are doubtful; see the notes after them.", "structure": {"cell": {"a": 15.996, "b": 9.461, "c": 9.274, "beta": 123.96}, "sites": [["Rb", "2a", 0, 0, 0], ["Rb", "4f", 0.25, 0.25, 0.5], ["Tl", "2d", 0, 0.5, 0.5], ["Tl", "4e", 0.25, 0.25, 0], ["Cr", "2b", 0, 0.5, 0], ["Br", "4i", 0.2528, 0, 0.2489], ["Br", "4i", 0.2701, 0, 0.7764], ["Br", "8j", 0.0018, 0.3058, 0.8034]], "relaxed_in": "r²SCAN+U+rVV10 (U = 1 eV on Cr)", "starting_structure": "a calculated one from the Alexandria database"}, "values": {"refractive_index_at_long_wavelengths": 1.76, "electronic_permittivity": 3.1, "refractive_index_at_589_nm": 1.8, "refractive_index_at_589_nm_by_polarisation": {"at 51° from a": 1.78, "along b": 1.8, "at 17° from c": 1.82}, "birefringence_at_long_wavelengths": 0.041, "birefringence_at_589_nm": 0.045, "abbe_number": 28, "onset_of_direct_absorption_at_1_per_μm_eV": 2.99, "onset_above_band_gap_eV": 0.1, "onset_of_direct_absorption_at_10_per_μm_eV": 5.93, "direct_absorption_at_589_nm_per_μm": 0, "efficiency_of_an_ideal_solar_cell_0.5_μm_thick_by_direct_absorption_percent": 1.1}, "ground_state": {"method": "r²SCAN+U+rVV10", "program": "dft", "energy_above_hull_meV_per_atom": 59, "magnetic_order": "ferromagnetic", "kind_of_order_is_decided_in_this_method": false}, "notes_on_the_results": {"notes": ["Every transition is moved up by 1.51 eV, which makes the least direct gap 2.95 eV, as in HSE06. The band gap in HSE06 is 2.90 eV, and without phonons nothing is absorbed between the two.", "The transition across r²SCAN+U+rVV10's least direct gap, at a point near k = (0, 0.49, 0.5), is weak: its Kane energy 2|p|²/m is 0.04 eV, as a mean over polarisations. No transition at that point up to 3.0 eV higher has a mean Kane energy of 1 eV.", "Some polarisation reaches 1 per μm at 2.95 eV, but from 3.06 to 4.30 eV none does, and only at 4.92 eV do they all. The first polarisation lies nearly perpendicular to the bc plane and the last perpendicular to the ab plane, 61° apart. In between, the strongest absorption falls back to 0.00 per μm, at 3.35 eV.", "Up to 10 eV, the mean ε₂, smoothed by 0.1 eV, has a peak of 5.5 at 7.6 eV.", "Sunlight (AM1.5G) offers 2.5 mA/cm² above the band gap of 2.90 eV, of which a film 500 nm thick on a mirror, with no reflection at its front, absorbs 0.5 by direct transitions. With only the radiative loss of a perfect absorber with that gap, a film's efficiency would be 1.1%. That is as uncertain as the absorption near the edge.", "The shift exceeds the gap that it corrects, so the strength of the absorption near the edge is uncertain. Where that absorption is strong, the index is uncertain too, even at long wavelengths. In a magnet one shift for all transitions is crude, and those within an ion's own shell, which colour many such crystals, are missing. If p, d or f levels of Tl form a band edge, spin–orbit coupling mixes them, which can brighten a weak or forbidden transition, though not one that parity forbids, and can shrink the spread between polarisations.", "A weaker band lies below the main absorption, and the onset at 1 per μm may be either's.", "The remaining notes are on the crystal's structure and ground state.", "The crystal's relaxation began in space group R-3m with 15 atoms in the primitive cell, and didn't keep that symmetry.", "The magnetic order is undecided, since the lowest states are too close to rank with confidence. The spins lie 9.3 Å or more apart and hardly couple, so they would be paramagnetic at all but the lowest temperatures.", "The gap depends on the order: in r²SCAN+U+rVV10 and on the same k-points, another state, with opposed spins and no net moment, has a gap that is 0.08 eV wider."]}, "run_times": {"this_property": ["HSE06 single point with band energies (15 atoms, 16 k-points, bands at 5 k-points, spin-polarised): 27 s on 16 vCPUs (AMD EPYC).", "r²SCAN+U+rVV10 single point with independent-particle optics (15 atoms, 4×4×4 k-mesh, 173 bands, k·p interpolation between the k-points, spin-polarised): 34 s on 16 vCPUs (AMD EPYC).", "r²SCAN+U+rVV10 single point with independent-particle optics (15 atoms, 4×4×4 k-mesh, 1 k-point for the optics, 32 empty bands, spin-polarised): 2.1 min on 16 vCPUs (Intel Xeon).", "Together these used 50 vCPU-minutes."]}}